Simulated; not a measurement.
{"formula": "CaCuIrO5", "space_group": "P-1", "property": "relaxed structure and formation energy", "method": {"name": "r²SCAN+U (U = 3 eV on Cu)", "program": "our DFT code", "known_error": "On oxides, oxysalts and halides of mono- and divalent Cu in our tests, each left out of the fit of its elements' energies, it missed measured formation enthalpies by 0.02 eV per atom on average. Its competing phases and elements may have used any of our builds. Put on one zero, their energies agreed within 0.13 meV per atom in nine of ten, but about one magnetic run in fifty ended in another state."}, "notes": ["A learned potential took the relaxation's first steps, and DFT finished it. No distortion of lower symmetry was looked for, except any that an order of spins or orbitals brings, so the crystal may be unstable against one.", "The values with spin–orbit coupling rest on a further run, with no atom moved and the spins started along c. All the others leave it out. In our tests on six compounds, our DFT code and VASP differed by 0.01 eV per atom on average in the coupling's effect on the formation energy.", "The hull is built from a list of measured and predicted phases of these elements, in the same method. Most of those were relaxed by a learned potential and then loosely by DFT, which in a few left the potential's cell as it was.", "The energies of the metals with a U, and of O₂, F₂ and Cl₂, each have a shift that is fitted to measured formation enthalpies.", "A label such as Ir1 counts that element's sites, in the structure's order.", "The formation energy is relative to fcc Ca, Cu's fitted energy, fcc Ir and O₂'s fitted energy.", "Our list of phases has no other structure of this formula, so none was compared.", "Its gap is called direct or indirect in the zone of the magnetic cell, which is twice as large as the crystal's primitive cell and folds its bands.", "Its band edges weren't searched for again with spin–orbit coupling, so its gap with that may be too wide. Its two gaps alone don't show whether spin–orbit coupling has inverted the bands.", "The magnetic orders were compared without spin–orbit coupling, which is strong on Ir, and can change which is lowest.", "r²SCAN+U can choose the wrong magnetic order, or give one to a crystal that really has none.", "Where Cu is beyond divalent, the gap and the moments can be false: r²SCAN with a U gave both to LaCuO₃, whose films are paramagnetic metals (Wang et al., arXiv:2504.07369, 2025).", "With a U, an order of the d orbitals can distort a crystal far more than it really does."], "caution": "Some of these results are doubtful; see the notes after them.", "values": {"formation_energy_eV_per_atom": -1.461, "energy_above_hull_meV_per_atom": 41, "band_gap_eV": 0.12, "gap_is_direct": false, "least_direct_gap_eV": 0.18, "density_g_per_cm3": 6.59, "volume_Å3_per_atom": 11.84, "magnetic_order": "antiferromagnetic", "kind_of_order_is_decided_in_this_method": true, "net_moment_μB_per_formula_unit": 0.0, "formation_energy_with_spin_orbit_eV_per_atom": -1.474, "band_gap_with_spin_orbit_eV": 0.12, "dimensions_of_bonding": 3, "is_polar": false, "nearest_neighbours_Å": {"Ir–O": 1.85, "Cu–O": 1.86, "Ca–O": 2.29}, "neighbours": {"Ca": "8 O at 2.29 to 2.69 Å", "Cu": "5 O at 1.86 to 2.31 Å [distorted CuO₅ square pyramid]", "Ir1 and Ir2": "6 O at 1.85 to 2.00 Å [IrO₆ octahedron, angles 82 to 98°]", "O1": "1 Ir at 1.91 Å, 1 Cu at 1.92 Å (Ir–O–Cu 119°) and 2 Ca at 2.31 and 2.69 Å", "O2": "2 Ir at 1.95 and 2.00 Å (129° apart), 1 Cu at 2.31 Å and 1 Ca at 2.38 Å", "O3 and O5": "1 Cu at 1.86 to 1.95 Å, 1 Ir at 1.92 to 1.93 Å (Cu–O–Ir 108 to 139°) and 2 Ca at 2.36 to 2.67 Å", "O4": "1 Ir at 1.85 Å, 1 Cu at 2.10 Å and 1 Ca at 2.29 Å"}, "shortest_distances_of_other_pairs_Å": {"Ca–Cu": 3.06, "Cu–Ir": 3.13, "Ca–Ir": 3.4, "Ir–Ir": 3.57, "Cu–Cu": 3.66, "Ca–Ca": 3.91}, "lowest_mixture_of_other_formulas": [{"formula": "Ca2Ir2O7", "space_group": "Fd-3m", "share_of_atoms": 0.688, "formation_energy_eV_per_atom": -1.889, "structure_is_from": "Alexandria"}, {"formula": "CuO", "space_group": "C2/c", "share_of_atoms": 0.25, "formation_energy_eV_per_atom": -0.813, "structure_is_from": "the Materials Project"}, {"formula": "O2", "share_of_atoms": 0.062}], "energy_above_that_mixture_meV_per_atom": 41}, "structure": {"cell": {"a": 5.272, "b": 5.802, "c": 7.149, "alpha": 106.86, "beta": 94.99, "gamma": 111.86}, "sites": [["Ca", "2i", 0.3385, 0.6712, 0.2127], ["Cu", "2i", 0.3849, 0.7458, 0.7504], ["Ir", "1a", 0, 0, 0], ["Ir", "1b", 0, 0, 0.5], ["O", "2i", 0.0792, 0.7012, 0.8844], ["O", "2i", 0.1609, 0.9998, 0.2566], ["O", "2i", 0.2646, 0.8565, 0.5531], ["O", "2i", 0.2771, 0.3391, 0.6216], ["O", "2i", 0.3762, 0.2401, 0.0178]], "relaxed_in": "r²SCAN+U (U = 3 eV on Cu)", "before_relaxation": {"source": "a calculated one from the Alexandria database", "space_group": "C2/c", "cell": {"a": 6.354, "b": 9.402, "c": 7.238, "beta": 111.88}, "sites": [["Ca", "4e", 0, 0.3361, 0.25], ["Cu", "4e", 0, 0.6838, 0.25], ["Ir", "4a", 0, 0, 0], ["O", "4e", 0, 0.0819, 0.25], ["O", "8f", 0.0976, 0.1918, 0.5962], ["O", "8f", 0.1856, 0.4537, 0.9343]]}}, "notes_on_the_results": {"notes": ["The crystal's relaxation began in space group C2/c with 16 atoms in the primitive cell, and didn't keep that symmetry.", "Through its 8 O, Ca shares edges with 3 Ca, 3 Cu and 4 Ir, and corners with 2 Cu and 1 Ir. Through its 5 O, Cu shares edges with 3 Ca and 1 Ir, and corners with 2 Ca and 4 Ir. Through its 6 O, Ir1 shares edges with 4 Ca and 2 Cu, and corners with 2 Ca, 2 Cu and 2 Ir (Ir–O–Ir 129°). Through its 6 O, Ir2 shares edges with 4 Ca, and corners with 6 Cu and 2 Ir (Ir–O–Ir 129°).", "Occupations of the d shells' natural orbitals, out of 1 for each spin, with U = 3 eV on Cu: Cu, majority 1.00, 0.99 × 2, 0.98, 0.97 and minority 0.99 × 2, 0.98, 0.97, 0.43.", "The electrons with a U may settle in several states, and this is the lowest that a search found in this cell. The orbitals with a U have less symmetry than the starting structure, and the atoms were free to follow.", "The crystal has moments on Ir, which has no U, and in our tests on such compounds so narrow a gap in r²SCAN+U was typically a seventh of HSE06's."]}, "run_times": {"relaxation_and_ground_state": ["The learned potential PET-MAD, first guess at the structure, which DFT may not use (16 atoms): 16 s on 4 vCPUs (AMD EPYC).", "Our DFT code, r²SCAN+U single point, 3 runs (16 atoms): from 18 s to 21 s (both of those: 48 k-points, spin-polarised) on 4 vCPUs (AMD EPYC), summing to 58 s.", "Our DFT code, r²SCAN+U single point, 53 runs: from 8 s (32 atoms, 18 k-points, spin-polarised, light settings) to 1.9 min (32 atoms, 288 k-points, spin-polarised) on 16 vCPUs (AMD EPYC), summing to 27 min.", "Our DFT code, r²SCAN+U search for the lowest filling of the orbitals, 3 runs (spin-polarised, light settings): from 38 s (32 atoms, 8 k-points) to 63 s (16 atoms, 18 k-points) on 4 vCPUs (AMD EPYC), summing to 2.6 min.", "Our DFT code, r²SCAN+U relaxation, 16 runs (spin-polarised): from 25 s (32 atoms, 60 k-points, 2 steps) to 7.1 min (32 atoms, 96 k-points, 17 steps) on 16 vCPUs (AMD EPYC), summing to 28 min.", "Our DFT code, r²SCAN+U single point with band energies, 4 runs (32 atoms, spin-polarised): from 30 s (32 k-points, bands at 14 k-points) to 3.1 min (288 k-points, bands at 215 k-points) on 16 vCPUs (AMD EPYC), summing to 7.6 min.", "Our DFT code, r²SCAN+U+SOC single point with band energies (32 atoms, 32 k-points, bands at 14 k-points): 75 s on 16 vCPUs (AMD EPYC).", "Together these used 17 vCPU-hours."]}}